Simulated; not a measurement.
{"material": "amorphous SiO₂/largely crystalline HfO₂ with an oxide layer of 75% Mo and 25% Pb", "family": "dipole layers between amorphous silica and largely crystalline hafnia", "design": {"dopant": "Mo", "codopant": "Pb", "share": 25}, "added_cations_1e14_per_cm2": {"Mo": 5.44, "Pb": 1.81}, "method": "Learned potentials made this structure. NEP89 quenched the two films, and PET-MAD relaxed them, and then, with every mass set to 25 u, melted the middle of the stack at 5000 K, held it at 3200 K for 4.5 ps, cooled it to 1400 K in 9 ps and then to 100 K, and relaxed it. r²SCAN at 500 eV (PAW, Γ point, dipole correction) then relaxed it for up to 12 steps, towards 0.12 eV/Å. Atoms tagged 0 stayed where the potentials put them, and those tagged 2 moved as one body. The undoped stacks' and crystalline oxides' values were calculated beforehand in the DFT code, with the same PAW files. A threshold shift is the vacuum step of a blank, which is the same stack with a layer of HfO₂, less this stack's.", "check_against_measurements": "This method missed its check: for six elements, differences between mean shifts were 0.32 V off, where 0.25 was allowed and predicting no change gives 0.44. That supports a large change's direction, and not its size. The other quantities are unchecked. No measured shift was compared for Mo. No measured shift was compared for Pb.", "limits": "There is no silicon channel, gate metal or fixed charge, and the layer was put at the interface by hand. The potentials have no explicit long-range electrostatics. PET-MAD's energies favour large dipoles more than r²SCAN's do, so it probably exaggerates differences between layers. The slab's free faces can set its gap. The melt's height is fixed by an assumed volume for each oxide, which the added thickness mostly repeats.", "note": "This is one small glass. Its step scatters from glass to glass by 0.6 to 1.2 V, depending on the layer, so only the mean of many is a prediction. A state's shares are as the DFT code divides it among the atoms, and another division would give other shares.", "zero_of_the_shifts": "The blank only adds HfO₂ to HfO₂, which should shift nothing, yet its vacuum step lies 0.26 ± 0.05 V from that of the stack with no layer, for an unknown cause. So the zero of these shifts is unsure by about that much, and those from the blank were mostly more negative than the measured ones.", "threshold_shift_of_all_cells_V": {"mean": -0.467, "standard_error": 0.072, "cells": 124, "mean_from_the_stack_with_no_layer": -0.209}, "r2SCAN": {"vacuum_step_hafnia_less_silica_eV": -2.968, "slab_gap_eV": 0.932, "highest_filled_state_shares": {"O": 0.96, "Si": 0.04, "Hf": 0.0, "Pb": 0.0, "Mo": 0.0}, "lowest_empty_state_shares": {"O": 0.38, "Si": 0.0, "Hf": 0.02, "Pb": 0.0, "Mo": 0.6}, "threshold_shift_V": 1.797, "largest_force_left_eV_per_angstrom": 1.004, "dopants": {"Mo": {"effective_coordination_number": 4.0, "oxygen_bond_angstrom": 1.785, "share_of_its_oxygens_on_Si": 0.0, "share_of_its_oxygens_on_Hf": 0.45}, "Pb": {"effective_coordination_number": 3.44, "oxygen_bond_angstrom": 2.39, "share_of_its_oxygens_on_Si": 0.5, "share_of_its_oxygens_on_Hf": 0.12}}, "Si_O_Si_bridges": 48, "oxygens_on_one_Si": 1, "O_O_bonds": 0}, "structure_from_the_learned_potentials": {"cell_angstrom": [10.5, 10.5, 30.0], "elements": "O O O O O Si Si O O O O O O O Si O O Si O O O Si Si Si Si O O Si O O O Si O Si O O O O O O O Si O O O Si O Si O O Si Si O O Si O Si O O Si Si O O O Si O Si O O Si O Si Hf Hf Hf Hf Hf O O O O Hf O O Hf O Hf Hf Hf O O O O Hf O Hf O O O O O O O O O O O O O O O Hf Hf O Hf O Hf O O O Hf O Hf O O O O Hf O Hf O Hf Hf Hf O O O O O O O O O Hf O O O O Pb Mo O O O O Mo O O Pb O O Mo O O O Mo O O Mo O O O Mo", "tags": "1110111100111110000111101000101100000110110110000100000100101100011000012121212121222121221112221112222122112112122122121111221111112122122122111111111111111111111111111111", "positions_angstrom": [[3.031, 8.685, 12.36], [2.269, 7.583, 10.111], [2.204, 4.602, 9.782], [6.349, 4.383, 5.523], [6.528, 8.587, 9.372], [3.184, 7.327, 11.43], [1.967, 4.545, 11.384], [4.733, 7.304, 10.994], [3.03, 7.819, 5.876], [0.044, 4.913, 8.254], [10.43, 0.245, 9.782], [8.157, 3.776, 11.796], [9.244, 9.661, 11.859], [6.384, 5.447, 11.288], [2.716, 10.18, 11.759], [4.617, 9.996, 6.044], [5.6, 1.878, 5.53], [1.66, 4.864, 8.31], [2.139, 3.711, 7.278], [8.669, 6.005, 17.121], [7.427, 7.702, 11.438], [6.616, 3.854, 11.134], [2.468, 8.868, 9.154], [7.954, 4.515, 5.788], [6.24, 7.074, 10.395], [3.749, 8.804, 8.224], [10.024, 2.492, 7.209], [2.183, 3.877, 5.657], [6.574, 3.115, 9.668], [4.959, 3.397, 7.603], [1.21, 0.098, 12.201], [9.603, 3.242, 11.229], [3.728, 3.622, 5.227], [8.817, 10.15, 5.924], [9.662, 0.844, 5.192], [1.021, 2.878, 5.062], [1.15, 9.013, 8.222], [5.501, 2.995, 11.999], [6.492, 6.288, 8.957], [2.187, 6.271, 7.715], [0.373, 4.193, 11.635], [4.09, 2.317, 11.501], [5.723, 0.973, 8.002], [9.468, 8.367, 9.611], [2.713, 10.124, 10.139], [6.803, 7.678, 8.074], [1.872, 5.429, 5.248], [10.202, 9.527, 8.706], [5.679, 7.827, 6.905], [3.784, 0.85, 12.153], [5.149, 3.364, 5.975], [10.038, 2.383, 5.581], [9.385, 9.998, 7.425], [8.171, 4.303, 7.403], [5.798, 0.552, 6.42], [4.202, 2.157, 9.878], [9.48, 3.697, 8.151], [8.848, 3.365, 5.041], [9.797, 1.771, 11.84], [4.233, 8.568, 6.71], [9.019, 8.182, 11.18], [9.367, 3.128, 9.638], [7.244, 10.468, 6.04], [8.555, 5.945, 5.271], [9.135, 7.288, 5.99], [2.856, 3.294, 11.906], [5.387, 2.381, 8.792], [8.223, 7.359, 7.349], [0.26, 7.228, 6.168], [1.817, 6.752, 6.203], [8.934, 8.699, 5.189], [10.299, 0.303, 11.412], [0.95, 1.327, 24.523], [2.543, 10.135, 19.551], [3.545, 3.078, 23.438], [0.069, 8.184, 20.792], [8.793, 6.578, 23.414], [3.741, 10.107, 21.298], [2.428, 4.826, 23.142], [8.984, 1.24, 19.367], [7.674, 4.828, 23.13], [10.427, 1.32, 20.775], [4.916, 3.082, 24.911], [7.358, 10.072, 24.948], [6.21, 1.326, 24.534], [9.53, 4.05, 18.995], [3.546, 6.579, 23.435], [7.762, 2.938, 19.606], [8.791, 10.077, 23.413], [2.102, 3.075, 24.959], [1.123, 6.535, 21.328], [4.373, 6.59, 21.174], [5.074, 3.854, 16.238], [6.21, 4.827, 24.531], [10.16, 3.077, 24.889], [0.954, 4.825, 24.524], [6.447, 1.173, 19.152], [2.977, 2.143, 14.854], [3.937, 4.505, 19.217], [4.955, 1.334, 22.952], [4.956, 8.328, 22.951], [7.359, 6.578, 24.945], [2.101, 6.578, 24.951], [6.336, 6.866, 17.753], [7.674, 8.327, 23.127], [10.202, 1.331, 22.933], [1.063, 5.325, 17.032], [7.914, 1.254, 15.623], [10.203, 8.331, 22.934], [2.69, 4.877, 15.028], [6.333, 2.969, 21.024], [6.212, 8.325, 24.529], [5.134, 4.737, 20.751], [7.358, 3.079, 24.947], [0.954, 8.328, 24.522], [6.355, 10.143, 21.198], [3.543, 10.081, 23.434], [4.914, 10.081, 24.906], [5.245, 6.479, 15.215], [2.1, 10.078, 24.955], [8.058, 6.7, 19.172], [1.672, 8.276, 19.248], [5.213, 1.299, 20.889], [9.083, 10.11, 21.322], [10.161, 6.579, 24.889], [4.914, 6.579, 24.911], [3.81, 2.998, 21.286], [5.117, 8.445, 20.87], [7.117, 3.565, 14.624], [2.709, 2.968, 19.46], [0.059, 6.323, 19.012], [0.004, 5.006, 20.867], [8.792, 3.078, 23.414], [4.973, 0.066, 17.687], [2.427, 1.33, 23.139], [10.203, 4.826, 22.937], [1.338, 1.271, 19.22], [2.43, 8.331, 23.141], [4.953, 4.832, 22.952], [3.944, 1.306, 19.26], [10.158, 10.083, 24.888], [7.674, 1.327, 23.136], [0.972, 7.983, 16.583], [7.804, 10.001, 19.745], [8.976, 6.512, 21.12], [7.472, 3.331, 17.512], [1.037, 10.007, 20.965], [4.444, 9.106, 19.091], [8.045, 6.131, 13.115], [8.13, 10.013, 16.125], [9.748, 7.009, 11.99], [2.931, 10.362, 17.446], [9.797, 9.887, 16.523], [9.8, 3.517, 16.105], [9.866, 4.718, 17.306], [6.852, 8.017, 20.019], [4.967, 8.97, 16.316], [1.339, 0.935, 16.379], [7.114, 9.746, 17.656], [5.43, 1.348, 16.238], [6.681, 2.737, 16.023], [6.967, 5.034, 19.769], [2.371, 3.044, 17.365], [3.314, 6.778, 17.49], [1.516, 7.039, 17.836], [9.075, 3.068, 21.26], [1.142, 3.34, 20.66], [3.312, 3.533, 15.832], [9.19, 8.503, 19.248], [2.567, 5.927, 12.025], [7.743, 8.882, 14.912], [4.992, 7.241, 16.692]]}, "structure_after_r2SCAN": {"cell_angstrom": [10.5, 10.5, 30.0], "elements": "O O O O O Si Si O O O O O O O Si O O Si O O O Si Si Si Si O O Si O O O Si O Si O O O O O O O Si O O O Si O Si O O Si Si O O Si O Si O O Si Si O O O Si O Si O O Si O Si Hf Hf Hf Hf Hf O O O O Hf O O Hf O Hf Hf Hf O O O O Hf O Hf O O O O O O O O O O O O O O O Hf Hf O Hf O Hf O O O Hf O Hf O O O O Hf O Hf O Hf Hf Hf O O O O O O O O O Hf O O O O Pb Mo O O O O Mo O O Pb O O Mo O O O Mo O O Mo O O O Mo", "tags": "1110111100111110000111101000101100000110110110000100000100101100011000012121212121222121221112221112222122112112122122121111221111112122122122111111111111111111111111111111", "positions_angstrom": [[3.043, 8.678, 12.357], [2.302, 7.578, 10.104], [2.205, 4.6, 9.784], [6.349, 4.383, 5.523], [6.55, 8.577, 9.387], [3.212, 7.317, 11.419], [1.974, 4.546, 11.382], [4.769, 7.28, 11.03], [3.03, 7.819, 5.876], [0.044, 4.913, 8.254], [10.44, 0.246, 9.783], [8.173, 3.731, 11.79], [9.237, 9.677, 11.868], [6.423, 5.416, 11.269], [2.724, 10.168, 11.744], [4.617, 9.996, 6.044], [5.6, 1.878, 5.53], [1.66, 4.864, 8.31], [2.139, 3.711, 7.278], [8.246, 5.482, 16.825], [7.47, 7.66, 11.44], [6.638, 3.824, 11.122], [2.467, 8.864, 9.144], [7.954, 4.515, 5.788], [6.271, 7.05, 10.401], [3.749, 8.804, 8.224], [10.024, 2.492, 7.209], [2.183, 3.877, 5.657], [6.586, 3.088, 9.66], [4.959, 3.397, 7.603], [1.21, 0.059, 12.22], [9.625, 3.226, 11.22], [3.728, 3.622, 5.227], [8.817, 10.15, 5.924], [9.662, 0.844, 5.192], [1.021, 2.878, 5.062], [1.15, 9.013, 8.222], [5.516, 2.969, 11.984], [6.487, 6.288, 8.953], [2.187, 6.271, 7.715], [0.383, 4.185, 11.657], [4.101, 2.317, 11.474], [5.723, 0.973, 8.002], [9.48, 8.374, 9.626], [2.693, 10.122, 10.134], [6.803, 7.678, 8.074], [1.872, 5.429, 5.248], [10.202, 9.527, 8.706], [5.679, 7.827, 6.905], [3.78, 0.851, 12.131], [5.149, 3.364, 5.975], [10.038, 2.383, 5.581], [9.385, 9.998, 7.425], [8.171, 4.303, 7.403], [5.798, 0.552, 6.42], [4.192, 2.163, 9.859], [9.48, 3.697, 8.151], [8.848, 3.365, 5.041], [9.835, 1.766, 11.864], [4.233, 8.568, 6.71], [9.042, 8.187, 11.19], [9.387, 3.105, 9.638], [7.244, 10.468, 6.04], [8.555, 5.945, 5.271], [9.135, 7.288, 5.99], [2.882, 3.305, 11.901], [5.39, 2.38, 8.781], [8.223, 7.359, 7.349], [0.26, 7.228, 6.168], [1.817, 6.752, 6.203], [8.934, 8.699, 5.189], [10.31, 0.298, 11.402], [0.548, 0.749, 24.165], [2.117, 9.572, 19.104], [3.142, 2.5, 23.08], [-0.369, 7.696, 20.454], [8.391, 5.999, 23.057], [3.316, 9.531, 20.917], [2.026, 4.248, 22.785], [8.541, 0.702, 19.067], [7.271, 4.25, 22.772], [10.041, 0.783, 20.395], [4.513, 2.504, 24.554], [6.955, 9.494, 24.59], [5.807, 0.748, 24.176], [8.848, 3.965, 18.838], [3.143, 6.001, 23.078], [7.352, 2.43, 19.33], [8.389, 9.499, 23.056], [1.7, 2.497, 24.602], [0.69, 6.07, 20.905], [3.906, 6.032, 20.851], [4.722, 3.499, 15.916], [5.808, 4.249, 24.174], [9.757, 2.499, 24.532], [0.552, 4.247, 24.167], [6.01, 0.545, 18.825], [2.631, 1.793, 14.499], [3.471, 3.967, 18.864], [4.552, 0.756, 22.595], [4.553, 7.75, 22.594], [6.956, 6.0, 24.588], [1.698, 6.0, 24.594], [5.942, 6.354, 17.33], [7.272, 7.749, 22.77], [9.8, 0.753, 22.576], [0.394, 5.364, 16.023], [7.343, 0.718, 15.199], [9.8, 7.753, 22.577], [2.399, 4.516, 14.725], [5.89, 2.39, 20.678], [5.809, 7.747, 24.172], [4.615, 4.159, 20.419], [6.956, 2.5, 24.59], [0.552, 7.75, 24.165], [5.942, 9.547, 20.848], [3.141, 9.502, 23.077], [4.512, 9.502, 24.549], [5.107, 6.077, 14.658], [1.697, 9.5, 24.598], [7.544, 6.02, 18.833], [1.168, 7.72, 18.726], [4.773, 0.715, 20.519], [8.692, 9.464, 20.94], [9.758, 6.0, 24.532], [4.512, 6.001, 24.554], [3.352, 2.414, 20.925], [4.668, 7.872, 20.494], [6.912, 3.217, 14.478], [2.255, 2.416, 19.052], [0.34, 5.27, 18.411], [-0.358, 4.472, 20.506], [8.389, 2.5, 23.057], [4.601, -0.427, 17.314], [2.024, 0.752, 22.782], [9.8, 4.248, 22.579], [0.925, 0.715, 18.839], [2.027, 7.753, 22.784], [4.55, 4.254, 22.594], [3.511, 0.776, 18.878], [9.756, 9.505, 24.531], [7.271, 0.749, 22.779], [0.827, 7.854, 16.116], [7.38, 9.386, 19.398], [8.598, 5.928, 20.734], [7.045, 2.709, 17.263], [0.655, 9.459, 20.573], [4.028, 8.567, 18.701], [8.135, 6.089, 13.088], [7.855, 9.607, 15.834], [9.803, 7.055, 12.026], [2.561, 9.87, 17.033], [9.457, 9.761, 16.461], [9.618, 2.927, 16.252], [9.635, 4.409, 17.068], [6.409, 7.42, 19.662], [4.7, 8.513, 15.882], [1.042, 0.324, 15.722], [6.785, 9.229, 17.292], [4.916, 0.964, 15.97], [6.255, 2.309, 15.741], [6.366, 4.496, 19.452], [1.91, 2.752, 17.007], [3.019, 6.252, 16.866], [1.279, 6.637, 17.184], [8.671, 2.486, 20.927], [0.68, 2.738, 20.288], [2.95, 3.142, 15.521], [8.799, 7.772, 18.872], [2.572, 5.932, 12.028], [7.793, 8.339, 14.691], [4.735, 6.764, 16.142]]}, "run_times": ["melt and quench of 2 cells with the learned potential PET-MAD, 64 runs (172 atoms): 2,298 to 9,386 s each on 4 vCPUs (AMD EPYC, Intel Xeon).", "r²SCAN relaxation, 128 runs (172 atoms): 112 to 1,208 s each on 16 vCPUs (AMD EPYC, Intel Xeon).", "HSE06 single point, 4 runs (172 atoms): 526 to 946 s each on 16 vCPUs (AMD EPYC, Intel Xeon)."]}